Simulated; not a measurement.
{"formula": "Ag7CoF12", "space_group": "P-1", "property": "orbital make-up of the electronic states", "method": {"name": "r²SCAN+U (U = 2.3 eV on Co), with Löwdin's projections of the states", "program": "our DFT code", "known_error": "In our tests on eleven compounds of Cr to Ni, VASP's U, which acts on other orbitals than our DFT code's, gave the d states 1 to 9 points more of the valence edge, in one made the lowest empty state another band's, and moved the d states' centre up by up to 0.4 eV and the anion's p down by up to 0.6 in the five where those were compared, while another choice of orbitals often changes a share by 10 to 60% of itself."}, "notes": ["Our DFT code projects the states on free atoms' orbitals, made orthogonal by Löwdin's method, and our own script averages over energy, so counts and shares are approximate.", "A shell's centre is the mean energy of the middle 80% of its filled states, over all its element's atoms, and its marks are the means around their 10% and 90% points. Its count includes its share of the bonds, so a formally empty shell has one too.", "What a shell has below the lowest energy that is counted, as in the 2s bands of N, O and F, is left out, so its count can be short.", "Energies are from the valence-band top, and states are counted down to −12 eV. A shell may have gaps between its marks, so its centre is a mean and needn't be a level. Weight in a distant band can pull a mark far out, and the centre too.", "The U lowers the filled states of the shell that it acts on and raises the empty ones, so these figures depend on its size.", "The shares of the highest filled and the lowest empty state are means over any states that are degenerate with them. Those within 0.3 eV can differ, since a flatter band nearby can outweigh that state.", "The rest of the states lies in shells that aren't named, such as most elements' outer s, or in no orbital, as between the atoms. Most metals' empty p shells aren't projected on, so their neighbours' counts and shares take in part of that weight.", "The remaining notes are on the crystal's structure and ground state.", "r²SCAN+U can choose the wrong magnetic order, or give one to a crystal that really has none.", "With a U, an order of the d orbitals can distort a crystal far more than it really does."], "caution": "The crystal's structure or ground state is in some doubt; see the notes after the results.", "structure": {"cell": {"a": 5.446, "b": 7.065, "c": 8.216, "alpha": 71.45, "beta": 85.56, "gamma": 68.27}, "sites": [["Ag", "1a", 0, 0, 0], ["Ag", "2i", 0.2287, 0.51, 0.878], ["Ag", "2i", 0.2797, 0.4828, 0.3759], ["Ag", "2i", 0.4332, 0.0383, 0.7529], ["Co", "1b", 0, 0, 0.5], ["F", "2i", 0.1781, 0.8413, 0.3484], ["F", "2i", 0.2285, 0.1562, 0.4296], ["F", "2i", 0.2311, 0.4112, 0.6598], ["F", "2i", 0.257, 0.1932, 0.0301], ["F", "2i", 0.2576, 0.8003, 0.6928], ["F", "2i", 0.2668, 0.623, 0.085]], "relaxed_in": "r²SCAN+U (U = 2.3 eV on Co)", "starting_structure": "a calculated one from the Alexandria database"}, "values": {"filled_shells": {"Ag 4d": {"electrons_per_atom": 9.7, "centre_eV": -1.66, "lower_mark_eV": -4.2, "upper_mark_eV": -0.5}, "Co 3d": {"electrons_per_atom": 6.7, "centre_eV": -5.6, "lower_mark_eV": -7.8, "upper_mark_eV": -1.9}, "F 2p": {"electrons_per_atom": 5.7, "centre_eV": -4.05, "lower_mark_eV": -5.7, "upper_mark_eV": -1.5}}, "shares_within_0.3_eV_of_the_valence_band_top_percent": {"Ag 4d": 70, "F 2p": 27, "Co 3d": 1, "the rest": 2}, "shares_within_0.3_eV_of_the_conduction_band_bottom_percent": {"Ag 4d": 62, "F 2p": 34, "the rest": 3}, "shares_of_the_highest_filled_state_percent": {"Ag 4d": 66, "F 2p": 30, "Co 3d": 2, "the rest": 1}, "shares_of_the_lowest_empty_state_percent": {"Ag 4d": 64, "F 2p": 33, "the rest": 3}, "other_spins_edge_below_the_valence_band_top_eV": 0.06, "other_spins_edge_above_the_conduction_band_bottom_eV": 0.51, "top_and_bottom_have_opposite_spins": false}, "ground_state": {"method": "r²SCAN+U", "program": "our DFT code", "energy_above_hull_meV_per_atom": 8, "magnetic_order": "ferrimagnetic", "kind_of_order_is_decided_in_this_method": false}, "notes_on_the_results": {"notes": ["The remaining notes are on the crystal's structure and ground state.", "The crystal's relaxation moved far from the starting structure.", "The crystal's relaxation began in space group R-3 with 20 atoms in the primitive cell, and didn't keep that symmetry.", "The magnetic order is undecided, since the lowest states are too close to rank with confidence.", "The electrons with a U may settle in several states, and this is the lowest that a search found in this cell.", "The crystal has moments on Ag, which has no U, and in our tests on such compounds so narrow a gap in r²SCAN+U was typically a seventh of HSE06's."]}, "run_times": {"this_property": ["Our DFT code, r²SCAN+U single point with density of states (20 atoms, 120 k-points, 693-point k-mesh for the density of states, spin-polarised): 7.5 min on 16 vCPUs (AMD EPYC)."]}}